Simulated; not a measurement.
{"material": "amorphous SiO₂/largely crystalline HfO₂ with an oxide layer of 75% Ho and 25% Ti", "family": "dipole layers between amorphous silica and largely crystalline hafnia", "design": {"dopant": "Ti", "codopant": "Ho", "share": 75}, "added_cations_1e14_per_cm2": {"Ho": 5.44, "Ti": 1.81}, "method": "Learned potentials made this structure. NEP89 quenched the two films, and PET-MAD relaxed them, and then, with every mass set to 25 u, melted the middle of the stack at 5000 K, held it at 3200 K for 4.5 ps, cooled it to 1400 K in 9 ps and then to 100 K, and relaxed it. r²SCAN in our DFT code at 500 eV (PAW, Γ point, dipole correction) then relaxed it for up to 12 steps, towards 0.12 eV/Å. Atoms tagged 0 stayed where the potentials put them, and those tagged 2 moved as one body. The undoped stacks' and crystalline oxides' values were calculated beforehand in our DFT code, with the same PAW files. A threshold shift is the vacuum step of a blank, which is the same stack with a layer of HfO₂, less this stack's. The learned potential is poor for open 4f shells, so it melted Y in place of Ho, and only the DFT relaxation tells the two apart. There Ho is trivalent, with its 4f electrons held in the core, so their levels are left out of the gap.", "check_against_measurements": "This method missed its check: for six elements, differences between mean shifts were 0.32 V off, where 0.25 was allowed and predicting no change gives 0.44. That supports a large change's direction, and not its size. The other quantities are unchecked. No measured shift was compared for Ho. Measured with Ti alone, in other stacks: about +0.25 V for 1 nm of its oxide (Maeng et al., Applied Physics Letters 96, 082905, 2010).", "limits": "There is no silicon channel, gate metal or fixed charge, and the layer was put at the interface by hand. The potentials have no explicit long-range electrostatics. PET-MAD's energies favour large dipoles more than r²SCAN's do, so it probably exaggerates differences between layers. The slab's free faces can set its gap. The melt's height is fixed by an assumed volume for each oxide, which the added thickness mostly repeats.", "note": "This is one small glass. Its step scatters from glass to glass by 0.6 to 1.2 V, depending on the layer, so only the mean of many is a prediction. A state's shares are as our DFT code divides it among the atoms, and another division would give other shares.", "caution": "Some of these results are doubtful; see the notes after them.", "zero_of_the_shifts": "The blank only adds HfO₂ to HfO₂, which should shift nothing, yet its vacuum step lies 0.26 ± 0.05 V from that of the stack with no layer, for an unknown cause. So the zero of these shifts is unsure by about that much, and those from the blank were mostly more negative than the measured ones. This layer's mean shift is negative from the blank and positive from the stack with no layer, so the calculation doesn't show which way it moves a threshold.", "threshold_shift_of_all_cells_V": {"mean": -0.199, "standard_error": 0.074, "cells": 127, "mean_from_the_stack_with_no_layer": 0.061}, "r2SCAN": {"vacuum_step_hafnia_less_silica_eV": -1.44, "slab_gap_eV": 2.978, "highest_filled_state_shares": {"Si": 0.0, "O": 0.95, "Hf": 0.05, "Ho": 0.0, "Ti": 0.0}, "lowest_empty_state_shares": {"Si": 0.01, "O": 0.22, "Hf": 0.0, "Ho": 0.03, "Ti": 0.74}, "threshold_shift_V": 0.28, "largest_force_left_eV_per_angstrom": 0.117, "dopants": {"Ho": {"effective_coordination_number": 5.18, "oxygen_bond_angstrom": 2.226, "share_of_its_oxygens_on_Si": 0.63, "share_of_its_oxygens_on_Hf": 0.52}, "Ti": {"effective_coordination_number": 4.36, "oxygen_bond_angstrom": 1.894, "share_of_its_oxygens_on_Si": 0.3, "share_of_its_oxygens_on_Hf": 0.5}}, "Si_O_Si_bridges": 39, "oxygens_on_one_Si": 18, "O_O_bonds": 0}, "structure_from_the_learned_potentials": {"cell_angstrom": [10.5, 10.5, 29.0], "elements": "Si Si O O Si O Si O Si Si O O O O O O Si O O Si O O Si O O O O O Si O O O O Si O O Si Si O O Si O Si Si O O Si Si O O O O O O Si O O O O O O O Si O O Si O Si Si O O Si O O O O O O Hf O Hf O O O Hf O O O O O O O Hf O O Hf O O O Hf O Hf Hf Hf Hf O Hf O Hf Hf O Hf O O O O O Hf O O Hf Hf O O Hf Hf O O O O O O O O O Hf Hf O O O Hf O Hf Hf Ho O Ti Ho O Ho Ho O Ho O O O O O O O O O Ho O Ti", "tags": "010100001110000111011110010011111110011000011100010101100011100111101110222111122111211111221222111121221221211221212112212121111211122211211112111111111111111111111", "positions_angstrom": [[4.026, 0.804, 5.974], [7.955, 3.733, 11.576], [7.85, 9.579, 5.128], [7.755, 3.342, 10.003], [6.425, 9.243, 5.886], [7.815, 1.216, 8.342], [9.622, 6.257, 5.803], [5.628, 2.714, 8.622], [5.355, 8.703, 13.098], [2.725, 2.473, 10.647], [3.288, 7.569, 10.638], [0.784, 2.546, 5.283], [5.471, 4.987, 5.335], [0.204, 5.222, 5.103], [9.85, 6.064, 7.422], [5.238, 7.678, 8.962], [6.917, 2.105, 9.387], [1.829, 9.853, 9.271], [6.724, 6.075, 7.395], [6.288, 6.44, 8.882], [10.309, 4.919, 9.74], [3.489, 3.795, 10.064], [5.598, 4.347, 13.466], [9.876, 7.841, 5.456], [8.093, 5.905, 5.294], [1.465, 2.579, 11.665], [2.8, 4.302, 5.223], [1.184, 4.244, 7.296], [4.706, 8.263, 10.346], [6.38, 1.175, 10.619], [1.727, 6.249, 8.884], [2.186, 1.87, 9.243], [6.54, 5.539, 14.064], [4.654, 4.004, 8.941], [5.534, 5.187, 9.568], [3.598, 0.368, 7.508], [8.024, 10.09, 8.252], [1.91, 6.81, 10.391], [4.567, 9.865, 10.252], [4.524, 2.376, 5.818], [1.084, 0.961, 5.586], [5.212, 10.276, 5.502], [9.383, 9.387, 5.698], [8.791, 9.822, 11.335], [1.683, 5.933, 11.749], [0.129, 2.706, 14.03], [1.238, 4.073, 5.684], [2.177, 0.593, 8.296], [4.113, 4.438, 7.475], [1.87, 9.719, 16.576], [6.049, 7.687, 5.487], [5.319, 10.328, 12.741], [2.629, 0.649, 5.106], [8.195, 9.629, 9.81], [5.047, 0.529, 11.272], [6.734, 9.429, 7.488], [9.28, 9.691, 7.303], [1.032, 0.646, 7.174], [6.483, 3.705, 12.228], [8.729, 5.115, 12.015], [0.74, 8.008, 10.569], [10.432, 10.447, 5.005], [4.257, 4.004, 5.918], [3.89, 8.24, 13.647], [4.18, 5.04, 13.029], [1.194, 9.602, 10.728], [8.832, 8.412, 12.059], [0.467, 5.274, 8.316], [2.253, 0.792, 16.648], [9.151, 2.708, 12.018], [2.07, 9.97, 11.991], [6.55, 6.152, 5.801], [5.542, 9.759, 23.183], [8.008, 8.34, 21.84], [2.993, 9.882, 23.296], [2.922, 1.184, 15.229], [3.486, 1.063, 17.658], [0.195, 0.95, 21.221], [3.409, 5.78, 17.412], [0.016, 9.91, 23.339], [9.844, 1.336, 22.986], [8.074, 10.164, 20.046], [0.142, 8.224, 21.205], [1.282, 7.802, 14.158], [9.611, 4.673, 22.853], [9.097, 5.658, 15.821], [8.888, 1.431, 18.346], [4.483, 4.043, 17.338], [4.772, 5.976, 18.968], [0.28, 4.908, 21.186], [3.104, 6.54, 23.224], [8.032, 4.488, 21.669], [4.062, 0.976, 19.573], [0.608, 2.999, 23.133], [8.477, 6.365, 23.314], [6.764, 9.944, 21.613], [2.15, 10.226, 19.553], [6.699, 6.518, 16.98], [5.517, 4.828, 21.228], [2.862, 6.356, 13.756], [5.572, 1.283, 21.377], [5.632, 7.873, 18.917], [4.247, 8.222, 22.735], [1.937, 2.995, 21.607], [0.143, 1.104, 18.999], [2.76, 8.249, 21.32], [1.649, 9.945, 21.69], [0.956, 2.886, 19.724], [4.299, 1.036, 22.987], [7.173, 0.42, 18.23], [3.582, 6.192, 15.541], [9.669, 8.015, 22.891], [0.417, 6.425, 23.195], [5.506, 8.101, 21.045], [2.838, 4.787, 21.38], [6.934, 0.573, 16.213], [5.825, 1.726, 23.995], [0.57, 4.881, 19.068], [8.366, 0.39, 12.498], [8.695, 2.945, 23.695], [6.973, 6.314, 21.797], [8.156, 5.502, 18.031], [8.083, 0.855, 22.265], [5.748, 1.874, 18.525], [4.367, 4.923, 22.889], [7.439, 6.786, 15.194], [6.544, 8.488, 14.201], [7.313, 6.812, 19.746], [1.791, 6.575, 19.405], [3.523, 3.0, 23.058], [5.482, 9.954, 19.388], [7.18, 4.112, 18.888], [1.777, 4.598, 17.457], [5.596, 6.752, 23.171], [2.777, 1.131, 21.466], [1.73, 6.449, 21.626], [5.259, 4.007, 19.252], [9.691, 4.133, 17.838], [6.055, 4.278, 23.675], [9.664, 6.49, 18.971], [1.793, 8.483, 18.28], [3.744, 8.001, 17.967], [8.875, 8.392, 19.516], [6.884, 2.793, 22.755], [0.325, 3.72, 15.994], [5.409, 3.168, 14.522], [0.125, 6.986, 15.339], [8.216, 10.036, 14.552], [0.999, 7.216, 16.868], [5.008, 2.124, 16.249], [9.247, 6.75, 10.71], [7.583, 6.844, 9.652], [0.332, 4.305, 12.399], [10.434, 0.124, 14.046], [10.388, 9.432, 18.674], [10.309, 10.481, 11.003], [3.739, 2.876, 19.978], [7.424, 8.787, 18.073], [0.947, 1.647, 17.136], [3.887, 1.622, 11.394], [5.628, 7.962, 11.671], [9.091, 8.119, 15.168], [2.149, 9.789, 14.107], [1.007, 5.33, 14.466], [10.284, 1.389, 12.767]]}, "structure_after_r2SCAN": {"cell_angstrom": [10.5, 10.5, 29.0], "elements": "Si Si O O Si O Si O Si Si O O O O O O Si O O Si O O Si O O O O O Si O O O O Si O O Si Si O O Si O Si Si O O Si Si O O O O O O Si O O O O O O O Si O O Si O Si Si O O Si O O O O O O Hf O Hf O O O Hf O O O O O O O Hf O O Hf O O O Hf O Hf Hf Hf Hf O Hf O Hf Hf O Hf O O O O O Hf O O Hf Hf O O Hf Hf O O O O O O O O O Hf Hf O O O Hf O Hf Hf Ho O Ti Ho O Ho Ho O Ho O O O O O O O O O Ho O Ti", "tags": "010100001110000111011110010011111110011000011100010101100011100111101110222111122111211111221222111121221221211221212112212121111211122211211112111111111111111111111", "positions_angstrom": [[4.026, 0.804, 5.974], [8.129, 3.728, 11.424], [7.85, 9.579, 5.128], [7.821, 3.4, 9.856], [6.425, 9.243, 5.886], [7.815, 1.216, 8.342], [9.622, 6.257, 5.803], [5.628, 2.714, 8.622], [5.492, 8.603, 13.009], [2.819, 2.408, 10.674], [3.326, 7.602, 10.534], [0.784, 2.546, 5.283], [5.471, 4.987, 5.335], [0.204, 5.222, 5.103], [9.85, 6.064, 7.422], [5.289, 7.672, 8.891], [6.944, 2.138, 9.356], [1.881, 9.741, 9.134], [6.724, 6.075, 7.395], [6.31, 6.416, 8.884], [10.35, 4.958, 9.771], [3.498, 3.742, 10.044], [5.768, 4.231, 13.329], [9.876, 7.841, 5.456], [8.093, 5.905, 5.294], [1.579, 2.502, 11.715], [2.8, 4.302, 5.223], [1.184, 4.244, 7.296], [4.761, 8.268, 10.266], [6.481, 1.203, 10.616], [1.766, 6.222, 8.823], [2.172, 1.782, 9.332], [6.674, 5.426, 13.978], [4.66, 4.0, 8.932], [5.516, 5.191, 9.574], [3.598, 0.368, 7.508], [8.024, 10.09, 8.252], [1.988, 6.755, 10.33], [4.682, 9.874, 10.19], [4.524, 2.376, 5.818], [1.084, 0.961, 5.586], [5.212, 10.276, 5.502], [9.383, 9.387, 5.698], [8.894, 9.87, 11.223], [1.866, 5.831, 11.659], [0.11, 2.624, 13.876], [1.238, 4.073, 5.684], [2.177, 0.593, 8.296], [4.113, 4.438, 7.475], [2.384, 9.371, 16.325], [6.049, 7.687, 5.487], [5.465, 10.236, 12.68], [2.629, 0.649, 5.106], [8.199, 9.581, 9.783], [5.166, 0.503, 11.246], [6.734, 9.429, 7.488], [9.28, 9.691, 7.303], [1.032, 0.646, 7.174], [6.686, 3.629, 12.113], [8.856, 5.106, 11.978], [0.789, 7.927, 10.552], [10.432, 10.447, 5.005], [4.257, 4.004, 5.918], [4.035, 8.108, 13.547], [4.373, 4.913, 12.828], [1.281, 9.514, 10.597], [8.882, 8.509, 12.059], [0.467, 5.274, 8.316], [2.726, 0.455, 16.392], [9.374, 2.715, 11.71], [2.201, 9.922, 11.811], [6.55, 6.152, 5.801], [6.171, 9.281, 22.879], [8.637, 7.862, 21.537], [3.622, 9.405, 22.993], [3.219, 0.916, 14.933], [3.987, 0.754, 17.342], [0.809, 0.48, 20.918], [3.911, 5.347, 17.241], [0.644, 9.433, 23.036], [10.473, 0.858, 22.683], [8.524, 9.705, 19.685], [0.796, 7.75, 20.924], [1.451, 7.593, 13.979], [10.24, 4.196, 22.55], [9.192, 5.514, 15.693], [9.355, 1.045, 18.091], [5.014, 3.656, 17.097], [5.205, 5.534, 18.862], [0.892, 4.469, 20.894], [3.733, 6.062, 22.92], [8.661, 4.01, 21.366], [4.622, 0.506, 19.238], [1.237, 2.521, 22.829], [9.106, 5.888, 23.01], [7.393, 9.466, 21.31], [2.79, 9.737, 19.253], [6.864, 6.242, 16.884], [6.169, 4.312, 20.943], [3.064, 6.186, 13.626], [6.201, 0.806, 21.074], [6.116, 7.388, 18.566], [4.876, 7.745, 22.431], [2.566, 2.517, 21.304], [0.599, 0.712, 18.744], [3.389, 7.772, 21.017], [2.278, 9.468, 21.386], [1.458, 2.472, 19.443], [4.928, 0.558, 22.684], [7.662, -0.009, 17.855], [3.792, 5.89, 15.374], [10.298, 7.537, 22.588], [1.046, 5.948, 22.892], [6.087, 7.77, 20.737], [3.466, 4.31, 21.076], [7.347, 0.28, 15.877], [6.454, 1.249, 23.691], [1.055, 4.469, 18.784], [8.542, 0.483, 12.356], [9.324, 2.468, 23.392], [7.602, 5.837, 21.493], [8.616, 5.175, 17.718], [8.712, 0.378, 21.962], [6.279, 1.46, 18.228], [4.996, 4.446, 22.585], [7.587, 6.661, 15.095], [6.688, 8.344, 14.082], [7.81, 6.402, 19.441], [2.343, 6.107, 19.049], [4.152, 2.522, 22.754], [5.967, 9.476, 18.79], [7.69, 3.709, 18.466], [2.29, 4.164, 17.198], [6.225, 6.274, 22.867], [3.406, 0.654, 21.162], [2.36, 5.972, 21.322], [5.805, 3.566, 18.988], [10.196, 3.818, 17.458], [6.684, 3.801, 23.371], [10.142, 6.036, 18.787], [2.309, 8.092, 17.97], [4.216, 7.517, 17.651], [9.424, 7.978, 19.163], [7.513, 2.315, 22.452], [0.882, 3.287, 15.783], [5.566, 3.01, 14.33], [0.308, 6.718, 15.14], [8.525, 9.767, 14.206], [1.152, 6.976, 16.667], [5.49, 1.782, 15.967], [9.266, 6.78, 10.732], [7.614, 6.774, 9.669], [0.439, 4.282, 12.278], [10.668, 0.002, 13.797], [10.949, 9.093, 18.474], [10.412, 10.418, 10.818], [4.29, 2.402, 19.688], [8.132, 8.346, 17.644], [1.401, 1.26, 16.898], [4.002, 1.59, 11.407], [5.708, 7.902, 11.556], [9.306, 7.858, 14.831], [2.269, 9.592, 13.884], [1.219, 5.092, 14.318], [10.441, 1.379, 12.597]]}, "notes_on_the_results": {"known_limit": "Where our DFT code holds a lanthanide's 4f shell in the core, it uses pslibrary's PAW files with an added f projector. That projector was set by agreement with VASP, so a repeat in VASP isn't wholly independent. "}, "run_times": ["melt and quench of 2 cells with the learned potential PET-MAD, 64 runs (165 atoms): 2,099 to 6,058 s each on 4 vCPUs (AMD EPYC, Intel Xeon).", "r²SCAN relaxation in our DFT code, 128 runs (165 atoms): 140 to 911 s each on 16 vCPUs (AMD EPYC, Intel Xeon).", "HSE06 single point in our DFT code, 4 runs (165 atoms): 481 to 736 s each on 16 vCPUs (AMD EPYC)."]}